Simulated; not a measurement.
{"formula": "YZr4S8", "space_group": "R-3m", "property": "relaxed structure and formation energy", "method": {"name": "r²SCAN", "program": "dft", "known_error": "On compounds other than oxides and halides in our tests, it missed measured formation enthalpies by 0.06 eV per atom and volumes by 1.6% on average. Its competing phases and elements may have used any of our builds. Put on one zero, their energies agreed within 0.13 meV per atom in nine of ten, but about one magnetic run in fifty ended in another state."}, "notes": ["A learned potential took the relaxation's first steps, and DFT finished it. No distortion of lower symmetry was looked for, except any that an order of spins or orbitals brings, so the crystal may be unstable against one.", "The hull is built from a list of measured and predicted phases of these elements, in the same method. Most of those were relaxed by a learned potential and then loosely by DFT, which in a few left the potential's cell as it was.", "In our tests the cohesive energies of 22 transition metals missed by 0.4 eV per atom on average, and a compound carries its elements' errors in proportion.", "The states at the Fermi level are averaged over about 0.1 eV.", "A label such as Zr1 counts that element's sites, in the structure's order.", "The formation energy is relative to hcp Y (ferromagnetic in r²SCAN, unlike the real metal; the moments lower that metal by about 40 meV per Y atom), ω-Zr (lower in r²SCAN than its usual form) and orthorhombic S₈.", "Our list of phases has no other structure of this formula, so none was compared."], "structure": {"cell": {"a": 7.285, "c": 19.234}, "sites": [["Y", "3a", 0, 0, 0], ["Zr", "3b", 0, 0, 0.5], ["Zr", "9d", 0.5, 0, 0.5], ["S", "6c", 0, 0, 0.2426], ["S", "18h", 0.1647, 0.8353, 0.5798]], "relaxed_in": "r²SCAN", "before_relaxation": {"source": "a guess, made by putting other elements into a known structure and scaling its cell", "space_group": "R-3m", "cell": {"a": 7.386, "c": 18.697}, "sites": [["Y", "3a", 0, 0, 0], ["Zr", "3b", 0, 0, 0.5], ["Zr", "9d", 0.5, 0, 0.5], ["S", "6c", 0, 0, 0.2471], ["S", "18h", 0.1657, 0.8343, 0.5849]]}}, "values": {"formation_energy_eV_per_atom": -1.951, "energy_above_hull_meV_per_atom": 7, "cohesive_energy_eV_per_atom": 5.84, "band_gap_eV": 0.0, "states_at_fermi_level_per_eV_per_atom": 0.32, "unenhanced_sommerfeld_coefficient_mJ_per_K2_per_mol_of_atoms": 0.76, "density_g_per_cm3": 4.0, "volume_Å3_per_atom": 22.67, "magnetic_order": "none", "dimensions_of_bonding": 3, "is_polar": false, "nearest_neighbours_Å": {"Zr–S": 2.56, "Y–S": 2.71}, "neighbours": {"Y": "6 S at 2.71 Å [YS₆ octahedron, angles 86 to 94°]", "Zr1": "6 S at 2.58 Å [ZrS₆ octahedron]", "Zr2": "6 S (2 at 2.56 and 4 at 2.61 Å) [ZrS₆ octahedron]", "S1": "3 Zr at 2.56 Å", "S2": "3 Zr (1 at 2.58 and 2 at 2.61 Å) and 1 Y at 2.71 Å"}, "shortest_distances_of_other_pairs_Å": {"Zr–Zr": 3.64, "Y–Zr": 3.83}, "lowest_mixture_of_other_formulas": [{"formula": "Zr5S8", "space_group": "R-3m", "share_of_atoms": 0.75, "formation_energy_eV_per_atom": -1.854, "structure_is_by_analogy": true}, {"formula": "Y2ZrS5", "space_group": "Pnma", "share_of_atoms": 0.154, "formation_energy_eV_per_atom": -2.18, "structure_is_from": "the Materials Project"}, {"formula": "Y2S3", "space_group": "Ia-3", "share_of_atoms": 0.096, "formation_energy_eV_per_atom": -2.408, "structure_is_by_analogy": true}], "energy_above_that_mixture_meV_per_atom": 7}, "notes_on_the_results": {"notes": ["Through its 6 S, Y shares edges with 6 Zr, and corners with 6 Zr. Through its 6 S, Zr1 shares edges with 6 Zr, and corners with 6 Y. Through its 6 S, Zr2 shares edges with 2 Y and 6 Zr.", "The Y₂S₃ in the mixture lies 9 meV per atom below a measured form, which is in space group P2_1/m (COD 4030479).", "No lower state came from starting with parallel or opposed spins."]}, "run_times": {"relaxation_and_ground_state": ["The learned potential PET-MAD, first guess at the structure, which DFT may not use (13 atoms): 11 s on 4 vCPUs (AMD EPYC).", "r²SCAN single point, 8 runs (13 atoms): from 8 s (128 k-points, light settings) to 18 s (7×7×7 k-mesh) on 4 vCPUs (AMD EPYC), summing to 1.7 min.", "r²SCAN single point, 4 runs (spin-polarised, light settings): from 8 s (13 atoms, 5×5×5 k-mesh) to 15 s (26 atoms, 64 k-points) on 16 vCPUs (AMD EPYC), summing to 43 s.", "r²SCAN relaxation (13 atoms, 5×5×5 k-mesh, 5 steps): 9 s on 16 vCPUs (AMD EPYC).", "r²SCAN single point with band energies (13 atoms, 196 k-points, bands at 101 k-points): 12 s on 16 vCPUs (AMD EPYC).", "Together these used 25 vCPU-minutes."]}}